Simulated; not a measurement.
{"formula": "PdP3", "space_group": "Im-3", "property": "surface energy and work function", "of": {"face": "(2 1 1)", "terminations": ["P, with P at 0.90 Å and 2 Pd at 1.36 Å beneath it as cut", "P, with P at 0.45 Å, P at 0.91 Å and Pd2P2 at 1.35 Å beneath it as cut"]}, "method": {"name": "r²SCAN on a slab", "program": "dft", "known_error": "In our r²SCAN tests, work functions were 0.2 eV too low on average and up to 0.7 (37 faces of 16 crystals), and five elements' mean surface energies within 21% of measurement; compounds' are untested."}, "notes": ["The surface stress is rough: in our test on one face of a metal, it went from 0.8 to 1.9 N/m with the mesh and the thickness.", "The cut isn't flat, but goes round some atoms.", "The cut breaks 14.6 Pd–P (2.44 Å) bonds per nm², for the two new faces together.", "The slab's two sides differ, so its energy and stress are their means, and any pair of numbers is in the order of the terminations.", "The slab is bare and stoichiometric. A learned potential (PET-OMat) chose its cut and starting positions, from which r²SCAN relaxed it, with its middle held. A reconstruction may have been missed, and no other thickness was tried."], "structure": {"cell": {"a": 8.181}, "sites": [["Pd", "8c", 0.25, 0.25, 0.25], ["P", "24g", 0, 0.1346, 0.3638]], "relaxed_in": "r²SCAN", "starting_structure": "a calculated one from the Materials Project", "slab": {"atoms": 64, "thickness_A": 13.4, "surface_cell": {"a": 7.08, "b": 11.57, "gamma": 90.0}}}, "values": {"mean_surface_energy_J_per_m2": 0.89, "work_function_eV": [4.68, 4.93], "mean_tensile_surface_stress_averaged_over_directions_N_per_m": 0.8, "outer_atoms_move_out_from_slab_middle_A": [{"P": -0.36}, {"P": -0.2}]}, "ground_state": {"method": "r²SCAN", "program": "dft", "energy_above_hull_meV_per_atom": 81, "magnetic_order": "none"}, "notes_on_the_results": {"notes": ["Relaxing forms new P–P bonds of 2.36 Å.", "Another cut of this face gives 0.87 J/m², as the mean of its two sides."]}, "run_times": {"this_property": ["The learned potential PET-OMat, first guess at the structure, which DFT may not use (16 atoms): 9 s on 4 vCPUs (AMD EPYC).", "The learned potential PET-OMat, screening and relaxations of candidate slabs, 3 runs (at most 112 atoms): from 44 s (1 face) to 3.0 min (9 faces) on 16 vCPUs (AMD EPYC), summing to 5.0 min.", "r²SCAN relaxation in a fixed cell, 4 runs (cell with vacuum): from 47 s (48 atoms, 25 k-points, 5 steps) to 3.0 min (64 atoms, 24 k-points, 8 steps) on 16 vCPUs (AMD EPYC), summing to 8.0 min.", "r²SCAN single point, 7 runs: from 38 s (16 atoms, 784 k-points) to 2.0 min (64 atoms, 40 k-points, cell with vacuum) on 16 vCPUs (AMD EPYC), summing to 9.4 min.", "Together these used 6.0 vCPU-hours.", "These runs were for 4 cuts of its faces together."]}}